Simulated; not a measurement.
{"formula": "CaFeO3", "space_group": "P-1", "property": "refractive index and optical absorption", "method": {"name": "r²SCAN+U by independent particles, moved to HSE06's gap, without excitons, local fields, phonons or spin–orbit coupling", "program": "dft", "known_error": "We have no test on magnets, and in our tests on 54 other crystals with direct gaps over 1.2 eV, it missed the refractive index measured below the gap by 3% on average."}, "notes": ["In a magnet one shift for all transitions is crude, and those within an ion's own shell, which colour many such crystals, are missing.", "The onsets share the error of HSE06's gap. In our tests on 44 magnetic insulators of 3d metals, HSE06 missed the measured gap, mostly an edge of absorption, by 0.7 eV on average, and was usually too wide.", "The remaining notes are on the crystal's structure and ground state.", "In our tests on oxides, the gap in r²SCAN with a U missed measured ones by 0.5 eV on average, and was about as often too wide as too narrow.", "r²SCAN+U can choose the wrong magnetic order, or give one to a crystal that really has none."], "caution": "The crystal's structure or ground state is in some doubt; see the notes after the results.", "structure": {"cell": {"a": 5.072, "b": 5.363, "c": 5.576, "alpha": 62.11, "beta": 73.2, "gamma": 85.7}, "sites": [["Ca", "2i", 0.2016, 0.6639, 0.6535], ["Fe", "1a", 0, 0, 0], ["Fe", "1d", 0.5, 0, 0], ["O", "2i", 0.1772, 0.0626, 0.2274], ["O", "2i", 0.1881, 0.6829, 0.0714], ["O", "2i", 0.3692, 0.2166, 0.697]], "relaxed_in": "r²SCAN+U (U = 2.5 eV on Fe)", "starting_structure": "a guess, made by putting other elements into a known structure and scaling its cell"}, "values": {"refractive_index_at_long_wavelengths": 2.23, "electronic_permittivity": 4.95, "refractive_index_at_589_nm": 2.4, "refractive_index_at_589_nm_by_polarisation": {"at 30° from b": 2.19, "at 24° from c": 2.27, "at 30° from a": 2.71}, "birefringence_at_long_wavelengths": 0.404, "birefringence_at_589_nm": 0.516, "abbe_number": null, "onset_of_direct_absorption_at_1_per_μm_eV": 2.55, "onset_above_band_gap_eV": 0.11, "onset_of_direct_absorption_at_10_per_μm_eV": 3.25, "direct_absorption_at_589_nm_per_μm": 0, "efficiency_of_an_ideal_solar_cell_0.5_μm_thick_by_direct_absorption_percent": 10.0}, "ground_state": {"method": "r²SCAN+U", "program": "dft", "energy_above_hull_meV_per_atom": 137, "magnetic_order": "antiferromagnetic"}, "notes_on_the_results": {"notes": ["Every transition is moved up by 1.13 eV, which makes the least direct gap 2.51 eV, as in HSE06. The band gap in HSE06 is 2.44 eV, and without phonons nothing is absorbed between the two.", "The transition across r²SCAN+U's least direct gap is forbidden or nearly so: its Kane energy 2|p|²/m is under 0.01 eV. The first transition at that point whose mean Kane energy is 1 eV or more lies 2.77 eV higher.", "Some polarisation reaches 1 per μm at 2.52 eV, and at 3.06 eV all of them do, a spread of 0.54 eV. The first polarisation lies at 55° from c and the last at 46° from c, 37° apart.", "Up to 10 eV, the mean ε₂, smoothed by 0.1 eV, has peaks of 7.2 at 4.6 eV, 4.5 at 6.1 eV and 3.4 at 7.6 eV.", "The mean index rises by 0.2207 from 656 to 486 nm, for an Abbe number of 6.4, which doesn't count, since the crystal absorbs at or near those wavelengths.", "Sunlight (AM1.5G) offers 7.0 mA/cm² above the band gap of 2.44 eV, of which a film 500 nm thick on a mirror, with no reflection at its front, absorbs 5.1 by direct transitions. With only the radiative loss of a perfect absorber with that gap, a film's efficiency would be 10.0%.", "The remaining notes are on the crystal's structure and ground state.", "The crystal's relaxation began in space group P6_3/mmc with 10 atoms in the primitive cell, and didn't keep that symmetry.", "The crystal lies 137 meV per atom above another structure of this formula, one from the Materials Project in space group Pnma."]}, "run_times": {"this_property": ["HSE06 single point with band energies (20 atoms, 32 k-points, bands at 5 k-points, spin-polarised): 64 s on 16 vCPUs (Intel Xeon).", "r²SCAN+U single point with independent-particle optics (20 atoms, 168 k-points, 84-point k-mesh for the optics, 185 bands, k·p interpolation between the k-points, spin-polarised): 2.1 min on 16 vCPUs (AMD EPYC).", "r²SCAN+U single point with independent-particle optics (20 atoms, 168 k-points, 1 k-point for the optics, 66 empty bands, spin-polarised): 80 s on 16 vCPUs (Intel Xeon).", "Together these used 72 vCPU-minutes."]}}